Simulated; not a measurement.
{"formula": "InSbF4", "space_group": "P2_1/c", "property": "band gap under pressure", "method": {"name": "r²SCAN+rVV10, from cells of slightly less and more volume with the shape and atoms relaxed, at 0 K", "program": "dft", "known_error": "In our tests of r²SCAN on nine mostly stiff crystals without moments, the gap's dE/d ln V was on average 1.0 eV from the measured one and its dE/dP 7 meV per GPa, though a soft crystal's error per GPa can be many times that."}, "notes": ["Its molecules, chains or layers are only weakly bound to one another, so the modulus, and any slope per GPa, is rough.", "The slopes leave out spin–orbit coupling, which can change them.", "The remaining notes are on the crystal's structure and ground state.", "The gap of a halide in r²SCAN+rVV10 is typically 25 to 35% too narrow, by our tests."], "caution": "Some of these results are doubtful; see the notes after them.", "structure": {"cell": {"a": 7.058, "b": 6.938, "c": 8.638, "beta": 97.13}, "sites": [["In", "4e", 0.1183, 0.19, 0.4168], ["Sb", "4e", 0.3941, 0.6783, 0.3119], ["F", "4e", 0.113, 0.6173, 0.3154], ["F", "4e", 0.285, 0.5589, 0.7619], ["F", "4e", 0.3375, 0.6277, 0.0886], ["F", "4e", 0.3691, 0.1673, 0.7876]], "relaxed_in": "r²SCAN+rVV10", "starting_structure": "a guess, made by putting other elements into another crystal's structure, and relaxing or resizing it with learned potentials"}, "values": {"gap_slope_with_pressure_meV_per_GPa": null, "gap_slope_with_log_volume_eV": null, "least_direct_gap_slope_with_log_volume_eV": 0.54, "hydrostatic_bulk_modulus_GPa": 15.7}, "ground_state": {"method": "r²SCAN+rVV10", "program": "dft", "energy_above_hull_meV_per_atom": 171, "band_gap_eV": 3.27, "band_gap_with_spin_orbit_eV": 3.24, "magnetic_order": "none"}, "notes_on_the_results": {"notes": ["With 2% less and more volume (steps of 0.02 in ln V), and the shape and atoms relaxed, the pressure changes by +0.33 and −0.29 GPa, which is a bulk modulus of 15.7 GPa. Each 1% of volume changes a by −0.18%, b by 0.29% and c by 0.87%, and the angles too.", "The r²SCAN+rVV10 gap changes by −4 meV when squeezed and by +13 meV when stretched. Those make no single slope. The squeezed side alone gives a dE/d ln V of 0.22 eV and the stretched side 0.66, and neither counts as a result.", "The least direct gap changes by −8 meV when squeezed and by +14 meV when stretched, so its dE/d ln V is 0.54 eV and its dE/dP is −34.4 meV per GPa. The two sides differ, so that slope is rough.", "A slope of under 1 eV in the volume is within the method's error, so even its sign is unsure."]}, "run_times": {"this_property": ["r²SCAN+rVV10 relaxation in a fixed cell, 7 runs (24 atoms, 112 k-points): from 18 s (1 step) to 78 s (7 steps) on 16 vCPUs (Intel Xeon), summing to 6.5 min.", "r²SCAN+rVV10 single point with band energies, 3 runs (24 atoms, 24 k-points, bands at 38 k-points): 12 to 16 s each on 16 vCPUs (Intel Xeon), summing to 41 s.", "Together these used 1.9 vCPU-hours."]}}